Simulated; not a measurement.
{"title": "HF replacing OH on (*O)₃Si(OH), with H₂O as the proton's relay, on amorphous SiO₂ with 4.1 OH per nm², at site 3", "sort": "exchange of an end group", "process": "chemical etching, by neutral molecules or atoms in a vacuum, with no ions, light or solvent", "equation": "(*O)₃Si(OH) + HF(g) + H₂O(g) → (*O)₃SiF + H₂O(g) + H₂O(g)", "notation": "A star marks an atom that is bound to the rest of the solid, a dot a dangling bond, and (g) one molecule or atom in the gas.", "surface": "amorphous SiO₂ with 4.1 OH per nm². The values are those of this slab's site 3 alone, and a glass's other sites can differ widely, even with the same formula.", "molecules": ["HF, hydrogen fluoride", "H₂O, water"], "series": [{"series": "A molecule breaks one of a surface atom's bonds (the etchant: HF; the surface: amorphous SiO₂ with 4.1 OH per nm²; the site: 3; the bond: to OH; the atom's end groups: (OH); the atom's bonds to the solid: 3)", "what_changes": "the proton's relay", "here": "H₂O"}, {"series": "A molecule breaks one of a surface atom's bonds (the etchant: HF; the proton's relay: H₂O; the atom's end groups: (OH); the atom's bonds to the solid: 3; the kind of bond: an end group's)", "what_changes": "the surface and its site", "here": "amorphous SiO₂ with 4.1 OH per nm²; site 3; (*O)₃Si(OH); bond to OH"}], "method": {"slab": "The slab was cut from a glass that the learned potential PET-MAD-S 1.6 quenched from the melt, and that r²SCAN+rVV10 relaxed to zero stress. Its lower part is held, and the cut bonds there are capped with H or OH. That potential chose which silanols to condense, and annealed the top, and r²SCAN+rVV10 then chose among several forms. For this record DFT relaxed all but the 34 held atoms of the slab's 101 (Si₂₉H₁₂O₆₀), in a periodic cell of 12.05 by 12.04 Å at 91° (1.45 nm²) that is 27.5 Å high.", "dft": "Plane-wave PAW DFT, with a cutoff of 570 eV (around which the plane waves fade out), the Γ point alone, Gaussian smearing of 0.01 eV and a dipole correction. Each gas is one molecule in a box, at the same cutoff. Structures were converged on r²SCAN+rVV10's own forces, to 0.03 eV/Å unless a doubt says otherwise, by our optimiser, in which a learned potential only chooses the next point. Each energy is then a single point with a search for lower electronic states, magnetic ones included. The values in HSE06-D3(BJ), rev-vdW-DF2, RPBE and ωB97M-V are such single points on r²SCAN+rVV10's structures, and not those methods' own minima or saddles. RPBE has no dispersion term, so can put a state that dispersion binds, as it does a large adsorbed molecule, far too high.", "search": "Paths were searched with the potential PET-MAD (PET-MAD-S 1.6, learned from r²SCAN without spin), with D3(BJ) added. From 1 choice of reacting atoms it relaxed 179 poses with the bonds half made, tried to climb from 26 of them to saddles, and drove the bonds from 16 other starts, and found 39 paths, repeats included. 9 of the lowest paths were then tried in DFT. The record gives one that runs downhill from the gas if there is one, and otherwise the lowest, preferring those without side reactions. Each saddle has a negative curvature in DFT, and was followed down on both sides. A lower path, or another reaction altogether, may exist. Any barrier between the gas and the path's start wasn't searched for in DFT. Beside those counts, a second search from 40 new starts, with another learned potential, offered DFT two further paths. The lowest product was also sought by a second search, from new starts. Adsorbed forms were then sought again, by 236 relaxations on PET-MAD, this time also keeping those in which a proton passes to a base. DFT relaxed none of the new forms.", "clusters": "A value “on a cluster” is the slab's in ωB97M-V, plus the named method's less ωB97M-V's on H7FO5Si, which is cut from each structure around the reacting atoms, with H on its 3 cut bonds. A gas is its own cluster. Those runs are the DFT code's, all-electron and scalar-relativistic, with the functionals in x2c-TZVPPall with added diffuse functions, and with no counterpoise correction. CCSD(T) is on restricted Hartree–Fock orbitals, with a frozen core and frozen natural orbitals, in x2c-TZVPPall, and MP2 adds the step to x2c-QZVPPall with diffuse functions, without extrapolating. Whatever the cluster leaves out, such as most of a molecule's binding by dispersion, stays the hybrid's. As a test of the cut, the change from r²SCAN+rVV10 to ωB97M-V in the barrier differs by 0.07 eV between cluster and slab, or 9% of that value.", "zero_point_terms": "They are harmonic, from the vibrations of 11 atoms at and around the reacting bonds, with all the others held.", "warnings": "The optimiser's points go through the program's interface for dynamics, which can warn of a trajectory's energy whenever the search jumps to an unrelated structure. A real change of electronic state at a given structure shows against its single point, and is then listed as a doubt."}, "known_errors": ["Where 17 saddles from the same search were set against experiments, mostly for small molecules on silicon and metals, r²SCAN+rVV10's energy from the gas was off by 0.38 eV on average (70% of their mean size), and too low in 16. Against seven measured activation energies of eliminations from silanes, halodisilanes and germanes in the gas, r²SCAN+rVV10 with zero-point terms was off by 0.18 eV on average (8%), and missed our mark on the changes between like reactions (0.28 eV off, or about 100% of their mean size). On those molecules ωB97M-V (7%) and CCSD(T) (5%) met our marks. The highest step of one atom's removal didn't predict the measured activation energies of eight whole etches of Si and SiO₂, and missed our mark. Three of those, all by halogens or their atoms, had a stage for which no path to a stable product was found, and the other five were off by 0.8 eV on average (about 80%).", "In a random 44 steps with a whole barrier, a harder search from another seed moved that by a mean 0.04 eV (3%), and lowered no highest saddle by over 0.05 eV, but in two it found only a barrier 0.3 or 0.5 eV (5 or 48%) higher. Of eight with a partial or stray path, it lowered one by 1.05 eV (75% of those barriers' mean). Of 11 with no barrier, it gave a saddle in one. ", "Energies are electronic ones, extrapolated to no smearing, with no zero-point, thermal or entropy terms and no spin–orbit coupling. They hold for this slab and coverage, and the slab's size wasn't varied for this case.", "A lower adsorbed form may still lie nearby. "], "doubts": ["This is one patch of 1.5 nm² of one glass, whose sites differ from each other and from other patches'. It has strained small rings, and hollows about 5 Å deep."], "reacting_bonds": {"mechanism_searched": "The reacting Si atom gains F, and the O atom from which it parts gains H. The proton goes by way of H₂O, which takes it and gives up one of its own.", "site_and_mechanism": "by a relay", "bonds_to_form": ["Si79–F102", "O104–H103", "O100–H105"], "bonds_to_break": ["F102–H103", "O104–H105", "Si79–O100"]}, "outcome": "One saddle was found on the path. The step's largest rise is from the adsorbed complex to the products apart.", "values": [{"quantity": "barrier", "definition": "The energy of the saddle less that of the adsorbed complex. The path itself starts 0.21 eV above the latter, and no barrier between those two was calculated.", "eV": {"r²SCAN+rVV10": 0.78, "CCSD(T) on a cluster": 0.85, "HSE06-D3(BJ)": 0.9, "rev-vdW-DF2": 0.79, "RPBE": 1.01, "ωB97M-V": 0.76}, "agreement": "The slab's 4 methods with dispersion span 0.14 eV, or 18% of r²SCAN+rVV10's value.", "zero_point_term_to_add_eV": {"r²SCAN+rVV10": 0.01}}, {"quantity": "saddle's energy from the gas", "definition": "The energy of the saddle less that of the reactants apart. It's negative where the saddle lies below the gas's level.", "eV": {"r²SCAN+rVV10": -0.67, "CCSD(T) on a cluster": -0.32, "HSE06-D3(BJ)": -0.42, "rev-vdW-DF2": -0.55, "RPBE": 0.23, "ωB97M-V": -0.47}, "agreement": "The slab's 4 methods with dispersion agree on the sign, and span 0.25 eV, or 37% of r²SCAN+rVV10's value. RPBE, without dispersion, has the opposite sign to r²SCAN+rVV10.", "zero_point_term_to_add_eV": {"r²SCAN+rVV10": 0.22}}, {"quantity": "reverse barrier", "definition": "The energy of the saddle less that of the path's end.", "eV": {"r²SCAN+rVV10": 0.65, "CCSD(T) on a cluster": 0.89, "HSE06-D3(BJ)": 0.79, "rev-vdW-DF2": 0.66, "RPBE": 1.02, "ωB97M-V": 0.75}, "agreement": "The slab's 4 methods with dispersion span 0.14 eV, or 22% of r²SCAN+rVV10's value.", "zero_point_term_to_add_eV": {"r²SCAN+rVV10": 0.02}}, {"quantity": "largest rise", "definition": "Each method's own largest rise from one state to a later one, between the reactants and the products, among the states that it calculated. In r²SCAN+rVV10 it's from the adsorbed complex to the products apart.", "eV": {"r²SCAN+rVV10": 1.11, "CCSD(T) on a cluster": 0.89, "HSE06-D3(BJ)": 1.04, "rev-vdW-DF2": 1.02, "RPBE": 1.01, "ωB97M-V": 0.9}, "agreement": "The slab's 4 methods with dispersion span 0.21 eV, or 19% of r²SCAN+rVV10's value.", "zero_point_term_to_add_eV": {"r²SCAN+rVV10": -0.19}}, {"quantity": "adsorption energy", "definition": "The energy of the adsorbed complex less that of the reactants apart. It's negative where the gas binds, before it reacts. Only places near the reacting sites were searched.", "eV": {"r²SCAN+rVV10": -1.45, "CCSD(T) on a cluster": -1.17, "HSE06-D3(BJ)": -1.33, "rev-vdW-DF2": -1.34, "RPBE": -0.78, "ωB97M-V": -1.22}, "agreement": "The slab's 4 methods with dispersion agree on the sign, and span 0.23 eV, or 16% of r²SCAN+rVV10's value. RPBE, without dispersion, has the same sign as r²SCAN+rVV10.", "zero_point_term_to_add_eV": {"r²SCAN+rVV10": 0.21}}, {"quantity": "reaction energy", "definition": "The energy of the products apart less that of the reactants apart. It's negative where the step releases energy. The surface after was relaxed from this path's end, and may not be in its lowest form.", "eV": {"r²SCAN+rVV10": -0.34, "CCSD(T) on a cluster": -0.33, "HSE06-D3(BJ)": -0.29, "rev-vdW-DF2": -0.32, "RPBE": -0.45, "ωB97M-V": -0.32}, "agreement": "The slab's 4 methods with dispersion agree on the sign, and span 0.05 eV, or 15% of r²SCAN+rVV10's value. RPBE, without dispersion, has the same sign as r²SCAN+rVV10.", "zero_point_term_to_add_eV": {"r²SCAN+rVV10": 0.02}}, {"quantity": "reaction energy before anything leaves", "definition": "The energy of the path's end less that of the reactants apart.", "eV": {"r²SCAN+rVV10": -1.32, "CCSD(T) on a cluster": -1.21, "HSE06-D3(BJ)": -1.22, "rev-vdW-DF2": -1.21, "RPBE": -0.79, "ωB97M-V": -1.21}, "agreement": "The slab's 4 methods with dispersion agree on the sign, and span 0.11 eV, or 8% of r²SCAN+rVV10's value. RPBE, without dispersion, has the same sign as r²SCAN+rVV10.", "zero_point_term_to_add_eV": {"r²SCAN+rVV10": 0.19}}, {"quantity": "desorption energy of what leaves", "definition": "The energy of the products apart less that of the path's end. It includes the surface's relaxation afterwards, and no barrier to it was searched for.", "eV": {"r²SCAN+rVV10": 0.99, "CCSD(T) on a cluster": 0.89, "HSE06-D3(BJ)": 0.93, "rev-vdW-DF2": 0.89, "RPBE": 0.34, "ωB97M-V": 0.89}, "agreement": "The slab's 4 methods with dispersion agree on the sign, and span 0.10 eV, or 10% of r²SCAN+rVV10's value. RPBE, without dispersion, has the same sign as r²SCAN+rVV10.", "zero_point_term_to_add_eV": {"r²SCAN+rVV10": -0.18}}], "rate_constants": {"about": "log₁₀ of rates in s⁻¹ over one saddle at one site, by harmonic transition-state theory. Each takes its method's energies, and r²SCAN+rVV10's quantum vibrations of the atoms that the zero-point terms cover, with those under 50 cm⁻¹ raised to that. The spread is that of the methods with dispersion. It isn't the whole error, since tunnelling, other paths, anharmonic motion and the other atoms' entropy are left out. None is given where a barrier is too low for the theory, or from a molecule that the method binds by under 3kT. They haven't been checked against measurements, and aren't rates of growth or etching.", "tables": [{"of": "From the adsorbed complex over the saddle. The molecule can desorb instead, so this doesn't rank gases by how readily they react. The products lie above this saddle, so the whole step can be far slower.", "rates": [{"celsius": 25, "log10_per_second": {"r²SCAN+rVV10": -1.1, "CCSD(T) on a cluster": -2.4, "HSE06-D3(BJ)": -3.3, "rev-vdW-DF2": -1.5, "RPBE": -5.1, "ωB97M-V": -0.8}, "spread_in_decades": 2.5}, {"celsius": 250, "log10_per_second": {"r²SCAN+rVV10": 4.6, "CCSD(T) on a cluster": 3.8, "HSE06-D3(BJ)": 3.3, "rev-vdW-DF2": 4.4, "RPBE": 2.3, "ωB97M-V": 4.7}, "spread_in_decades": 1.4}, {"celsius": 600, "log10_per_second": {"r²SCAN+rVV10": 7.6, "CCSD(T) on a cluster": 7.2, "HSE06-D3(BJ)": 6.9, "rev-vdW-DF2": 7.5, "RPBE": 6.2, "ωB97M-V": 7.7}, "spread_in_decades": 0.8}]}, {"of": "Backwards from the path's end over the saddle. The molecule can desorb instead, so this doesn't rank gases by how readily they react.", "rates": [{"celsius": 25, "log10_per_second": {"r²SCAN+rVV10": -0.3, "CCSD(T) on a cluster": -4.4, "HSE06-D3(BJ)": -2.8, "rev-vdW-DF2": -0.6, "RPBE": -6.6, "ωB97M-V": -2.0}, "spread_in_decades": 4.1}, {"celsius": 250, "log10_per_second": {"r²SCAN+rVV10": 4.0, "CCSD(T) on a cluster": 1.7, "HSE06-D3(BJ)": 2.6, "rev-vdW-DF2": 3.9, "RPBE": 0.4, "ωB97M-V": 3.1}, "spread_in_decades": 2.3}, {"celsius": 600, "log10_per_second": {"r²SCAN+rVV10": 6.2, "CCSD(T) on a cluster": 4.8, "HSE06-D3(BJ)": 5.4, "rev-vdW-DF2": 6.1, "RPBE": null, "ωB97M-V": 5.7}, "spread_in_decades": 1.4}]}]}, "notes": ["Where two minima follow each other on the path, the saddle between them wasn't located. They can differ in conformation or in bonding.", "Si79–O100 parted between intermediate 1 and the path's end, along a rough scan that rose by 0.03 eV at most and stayed below the highest saddle.", "A separate search over sites and conformers found no product of this equation alone that lies more than 0.05 eV below this path's."], "states": {"about": "All of these are r²SCAN+rVV10's, unless a key names another method. An atom's number is its place in the cell, and a bonded neighbour is any atom within about 1.3 times the sum of the covalent radii, which at a saddle can be a mere contact. Energies count from the surface before the step, with any arriving gas far away. An imaginary wavenumber is from DFT's curvature along a direction that the optimiser's model gave, so its size is a lower limit. Stiff vibrations are the harmonic ones above 1300 cm⁻¹, of the atoms around the reacting bonds alone. A slab's gap and edges are those of the whole thin slab at its k-points, surface states and underside included, so they aren't the material's own. Where a molecule has no bound empty level, its LUMO is a state of its box. The dipole is the whole cell's, and is positive where its positive end is on top.", "in_order": [{"state": "the surface before the step", "is": "a minimum", "lengths_Å": {"Si79–O100": 1.63}, "stiff_vibrations_per_cm": [3868], "bonded_neighbours_Å": {"Si79": "O70 1.60, O100 1.63, O80 1.64, O68 1.64", "O100": "H101 0.96, Si79 1.63"}, "bader_charges_e": {"Si79": 3.34, "O100": -1.44}, "gap_eV": {"r²SCAN+rVV10": 6.22, "HSE06-D3(BJ)": 7.34}, "band_edges_from_the_vacuum_eV": {"r²SCAN+rVV10": {"highest_filled": -8.15, "lowest_empty": -1.93}, "HSE06-D3(BJ)": {"highest_filled": -9.09, "lowest_empty": -1.75}}, "dipole_e_Å": -0.49}, {"state": "the first arriving gas", "is": "a molecule of HF", "lengths_Å": {"F102–H103": 0.92}, "stiff_vibrations_per_cm": [4095], "bonded_neighbours_Å": {"F102": "H103 0.92", "H103": "F102 0.92"}, "bader_charges_e": {"F102": -0.72, "H103": 0.72}, "homo_lumo_gap_eV": {"r²SCAN+rVV10": 9.73, "HSE06-D3(BJ)": 10.74}}, {"state": "the second arriving gas", "is": "a molecule of H₂O", "lengths_Å": {"O104–H105": 0.96}, "stiff_vibrations_per_cm": [1643, 3811, 3912], "bonded_neighbours_Å": {"O104": "H105 0.96, H106 0.96", "H105": "O104 0.96"}, "bader_charges_e": {"O104": -1.14, "H105": 0.57}, "homo_lumo_gap_eV": {"r²SCAN+rVV10": 7.22, "HSE06-D3(BJ)": 7.97}}, {"state": "the adsorbed complex", "is": "a minimum off the path, the lowest that was found with the gas whole, which may lie at another site", "energy_eV": -1.45, "lengths_Å": {"O104–H103": 1.32, "F102–H103": 1.05, "O104–H105": 0.98, "F102–H101": 1.7, "F102–H97": 1.71}, "stiff_vibrations_per_cm": [1445, 1690, 1914, 3429, 3565, 3579], "bonded_neighbours_Å": {"H97": "O96 0.98", "H101": "O100 0.97", "F102": "H103 1.05", "H103": "F102 1.05", "O104": "H105 0.98, H106 0.98", "H105": "O104 0.98"}, "bader_charges_e": {"H97": 0.65, "H101": 0.66, "F102": -0.78, "H103": 0.71, "O104": -1.22, "H105": 0.64, "sum over the atoms from the gas": -0.01}, "gap_eV": {"r²SCAN+rVV10": 6.18, "HSE06-D3(BJ)": 7.32}, "dipole_e_Å": -0.71}, {"state": "the path's start", "is": "a minimum", "energy_eV": -1.24, "lengths_Å": {"Si79–F102": 4.38, "O104–H103": 1.46, "O100–H105": 1.98, "F102–H103": 1.0, "O104–H105": 0.97, "Si79–O100": 1.63}}, {"state": "the saddle", "is": "a saddle", "energy_eV": -0.67, "lengths_Å": {"Si79–F102": 1.76, "O104–H103": 1.04, "O100–H105": 1.68, "F102–H103": 1.44, "O104–H105": 1.01, "Si79–O100": 1.7}, "angles_deg": {"H103–F102–Si79": 105, "O100–Si79–F102": 85, "F102–H103–O104": 153, "H105–O104–H103": 96, "O104–H105–O100": 142, "Si79–O100–H105": 107}, "imaginary_wavenumber_per_cm": 103, "stiff_vibrations_per_cm": [1322, 1590, 1695, 2518, 3002, 3277, 3814], "bonded_neighbours_Å": {"Si79": "O70 1.65, O80 1.69, O100 1.70, O68 1.76, F102 1.76", "O100": "H101 0.96, Si79 1.70", "F102": "Si79 1.76", "H103": "O104 1.04", "O104": "H106 0.99, H105 1.01, H103 1.04", "H105": "O104 1.01"}, "bader_charges_e": {"Si79": 3.36, "O100": -1.41, "F102": -0.84, "H103": 0.69, "O104": -1.22, "H105": 0.67}, "gap_eV": {"r²SCAN+rVV10": 5.93, "HSE06-D3(BJ)": 7.01}, "dipole_e_Å": -0.29}, {"state": "intermediate 1", "is": "a minimum", "energy_eV": -0.97, "lengths_Å": {"Si79–F102": 1.62, "O104–H103": 0.96, "O100–H105": 0.99, "F102–H103": 2.74, "O104–H105": 1.68, "Si79–O100": 1.98}}, {"state": "the path's end", "is": "a minimum", "energy_eV": -1.32, "lengths_Å": {"Si79–F102": 1.58, "O104–H103": 0.96, "O100–H105": 0.96, "F102–H103": 4.46, "O104–H105": 4.01, "Si79–O100": 4.44}, "stiff_vibrations_per_cm": [1649, 1668, 3527, 3693, 3850, 3876], "bonded_neighbours_Å": {"Si79": "F102 1.58, O70 1.59, O68 1.64, O80 1.64", "O100": "H105 0.96, H101 0.97", "F102": "Si79 1.58", "H103": "O104 0.96", "O104": "H103 0.96, H106 0.98", "H105": "O100 0.96"}, "bader_charges_e": {"Si79": 3.36, "O100": -1.19, "F102": -0.87, "H103": 0.59, "O104": -1.2, "H105": 0.58}, "gap_eV": {"r²SCAN+rVV10": 5.18, "HSE06-D3(BJ)": 6.36}, "dipole_e_Å": -0.19}, {"state": "the surface after the step", "is": "a minimum", "lengths_Å": {"Si79–F102": 1.58}, "bonded_neighbours_Å": {"Si79": "F102 1.58, O70 1.59, O68 1.64, O80 1.64", "F102": "Si79 1.58"}, "bader_charges_e": {"Si79": 3.36, "F102": -0.86}, "gap_eV": {"r²SCAN+rVV10": 6.37, "HSE06-D3(BJ)": 7.48}, "band_edges_from_the_vacuum_eV": {"r²SCAN+rVV10": {"highest_filled": -8.38, "lowest_empty": -2.01}, "HSE06-D3(BJ)": {"highest_filled": -9.3, "lowest_empty": -1.82}}, "dipole_e_Å": -0.55}, {"state": "the first leaving gas", "is": "a molecule of H₂O", "lengths_Å": {"O100–H105": 0.96}, "stiff_vibrations_per_cm": [1641, 3811, 3912], "bonded_neighbours_Å": {"O100": "H105 0.96, H101 0.96", "H105": "O100 0.96"}, "bader_charges_e": {"O100": -1.14, "H105": 0.57}, "homo_lumo_gap_eV": {"r²SCAN+rVV10": 7.22, "HSE06-D3(BJ)": 7.97}}, {"state": "the second leaving gas", "is": "a molecule of H₂O", "lengths_Å": {"O104–H103": 0.96}, "stiff_vibrations_per_cm": [1642, 3812, 3913], "bonded_neighbours_Å": {"H103": "O104 0.96", "O104": "H106 0.96, H103 0.96"}, "bader_charges_e": {"H103": 0.57, "O104": -1.14}, "homo_lumo_gap_eV": {"r²SCAN+rVV10": 7.22, "HSE06-D3(BJ)": 7.97}}]}, "structures": {"about": "Positions in Å of the reacting groups and the atoms that hold them, with the vacuum along +z. The minima and saddles are r²SCAN+rVV10's. The slab is periodic in its plane, so two bonded atoms may be printed a cell apart.", "the path's start": "O68 11.75 6.01 13.31; O70 9.86 6.11 15.10; Si79 11.43 6.23 14.91; O80 12.13 7.65 15.37; O100 12.01 5.01 15.83; H101 12.93 5.02 16.12; F102 8.42 5.72 18.06; H103 9.06 4.98 17.87; O104 9.86 3.84 17.46; H105 10.60 4.09 16.87; H106 9.24 3.33 16.91", "the saddle": "O68 11.80 6.07 13.42; O70 9.85 5.85 14.90; Si79 11.46 6.08 15.15; O80 12.24 7.55 15.42; O100 12.21 4.57 15.40; H101 12.56 4.17 14.61; F102 11.12 6.03 16.87; H103 10.47 4.76 17.10; O104 10.40 3.73 16.99; H105 11.13 3.64 16.29; H106 9.53 3.44 16.62", "the path's end": "O68 11.71 6.03 13.26; O70 9.86 6.05 15.13; Si79 11.41 6.25 14.85; O80 12.05 7.69 15.32; O100 13.51 2.34 15.09; H101 12.80 1.81 15.47; F102 12.17 5.12 15.66; H103 9.86 2.48 18.40; O104 9.94 2.60 17.45; H105 13.26 3.24 15.31; H106 9.03 2.72 17.11"}, "run_times": ["search for the step's paths with the learned potential PET-MAD and D3(BJ) (106 atoms): 3,791 s on 16 vCPUs (AMD EPYC).", "starts for a second search with the learned potential PET-MAD and D3(BJ) (106 atoms): 293 s on 8 vCPUs (Intel Xeon).", "searches for saddles and their ends with a learned potential, and not DFT (106 atoms): 124 s on one shared H100.", "single points on a second search's paths with the learned potential PET-MAD and D3(BJ) (106 atoms): 274 s on 4 vCPUs (AMD EPYC).", "r²SCAN+rVV10 relaxation, with the learned potential PET-MAD choosing the steps, 11 runs (100 to 106 atoms): 40 to 456 s each on 16 vCPUs (AMD EPYC, Intel Xeon, Intel Xeon 6975P-C).", "r²SCAN+rVV10 single point, with a search for lower electronic states, 15 runs (100 to 106 atoms): 45 to 122 s each on 16 vCPUs (AMD EPYC, AMD EPYC 9755, AMD EPYC 9R45, Intel Xeon, Intel Xeon Platinum 8488C).", "r²SCAN+rVV10 relaxation of a molecule in the DFT code, with the learned potential PET-MAD choosing the steps, 4 runs (2 to 3 atoms): 11 to 51 s each on 8 vCPUs (AMD EPYC, Intel Xeon).", "r²SCAN+rVV10 single point of a molecule in the DFT code, with a search for lower electronic states, 4 runs (2 to 3 atoms): 12 to 54 s each on 8 vCPUs (AMD EPYC, Intel Xeon).", "r²SCAN+rVV10 search for saddles and their ends in the DFT code, with the learned potential PET-MAD choosing the steps (106 atoms): 1,909 s on 16 vCPUs (Intel Xeon 6975P-C).", "search for the lowest product with the learned potential PET-MAD and D3(BJ), 2 runs (103 to 106 atoms): 356 to 386 s each on 16 vCPUs (AMD EPYC).", "first guesses at the step's saddles with the learned potential PET-MAD and D3(BJ) (103 atoms): 449 s on 16 vCPUs (AMD EPYC).", "relaxations with a learned potential, and not DFT (100 atoms): 14 s on one shared H100.", "checks of the proposed structures with the learned potential PET-MAD and D3(BJ) (103 atoms): 108 s on 8 vCPUs (Intel Xeon).", "rev-vdW-DF2 single point of a molecule in the DFT code, with a search for lower electronic states, 4 runs (2 to 3 atoms): 9 to 41 s each on 8 vCPUs (AMD EPYC, Intel Xeon).", "RPBE single point of a molecule in the DFT code, with a search for lower electronic states, 4 runs (2 to 3 atoms): 6 to 23 s each on 8 vCPUs (AMD EPYC, Intel Xeon).", "HSE06-D3(BJ) single point of a molecule in the DFT code, with a search for lower electronic states, 4 runs (2 to 3 atoms): 12 to 44 s each on 8 vCPUs (AMD EPYC, Intel Xeon).", "ωB97M-V single point of a molecule in the DFT code, with a search for lower electronic states, 4 runs (2 to 3 atoms): 30 to 119 s each on 8 vCPUs (AMD EPYC, Intel Xeon).", "rev-vdW-DF2 single point, with a search for lower electronic states (101 atoms): 48 s on 16 vCPUs (AMD EPYC).", "RPBE single point, with a search for lower electronic states (101 atoms): 36 s on 16 vCPUs (Intel Xeon).", "HSE06-D3(BJ) single point, with a search for lower electronic states (101 atoms): 22 s on one H100.", "ωB97M-V single point, with a search for lower electronic states (101 atoms): 24 s on one H200.", "rev-vdW-DF2 single points on 4 structures in the DFT code, with a search for lower electronic states (106 atoms): 304 s on 16 vCPUs (AMD EPYC 9755).", "RPBE single points on 4 structures in the DFT code, with a search for lower electronic states (106 atoms): 256 s on 16 vCPUs (Intel Xeon).", "HSE06-D3(BJ) single points on 4 structures in the DFT code, with a search for lower electronic states (106 atoms): 1,406 s on 16 vCPUs (AMD EPYC 9755).", "ωB97M-V single points on 4 structures in the DFT code, with a search for lower electronic states (106 atoms): 3,897 s on 16 vCPUs (AMD EPYC 9755).", "r²SCAN+rVV10 force constants by finite differences in the DFT code, 5 runs (100 to 106 atoms): 297 to 1,026 s each on 16 vCPUs (AMD EPYC, Intel Xeon).", "r²SCAN+rVV10 force constants by finite differences in the DFT code, 4 runs (2 to 3 atoms): 25 to 134 s each on 8 vCPUs (AMD EPYC, Intel Xeon).", "search for adsorbed complexes with the learned potential PET-MAD and D3(BJ), 2 runs (106 atoms): 1,076 to 1,520 s each on 16 vCPUs (AMD EPYC, Intel Xeon).", "single points of a molecule or a capped cluster in HSE06-D3(BJ), ωB97M-V, r²SCAN+rVV10, in a triple-zeta basis, in the DFT code, 9 runs (2 to 14 atoms): 3 to 8 s each on 8 vCPUs (AMD EPYC, Intel Xeon).", "CCSD(T) of a molecule or a capped cluster in a triple-zeta basis, with MP2 in a quadruple-zeta one, in the DFT code, 6 runs (2 to 9 atoms): 3 to 22 s each on 8 vCPUs (AMD EPYC, Intel Xeon).", "CCSD(T) of a molecule or a capped cluster in a triple-zeta basis, with MP2 in a quadruple-zeta one, in the DFT code, 3 runs (14 atoms): 30 to 45 s each on 16 vCPUs (AMD EPYC, Intel Xeon)."]}